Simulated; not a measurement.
{"formula": "Zr4RuCu3", "space_group": "P4/mmm", "property": "plasma frequency and Fermi velocity", "method": {"name": "r²SCAN", "program": "The DFT code and BoltzTraP2 26.3.1", "known_error": "In our tests on 28 metals, its plasma frequencies missed the measured ones by 13% in the median and were mostly too high, most of all in the magnets Fe and FeSn, at 1.7 and 2.6 times the measured."}, "notes": ["BoltzTraP2 interpolated the bands from 904 irreducible k-points. The sums over the Fermi surface are at 300 K, without spin–orbit coupling. The plasma frequency is Drude's, unscreened. All electrons are taken to have one mean free path λ, which isn't calculated. Correlations that make electrons heavier are left out."], "structure": {"cell": {"a": 4.598, "c": 6.538}, "sites": [["Zr", "4i", 0, 0.5, 0.2496], ["Ru", "1a", 0, 0, 0], ["Cu", "1b", 0, 0, 0.5], ["Cu", "1c", 0.5, 0.5, 0], ["Cu", "1d", 0.5, 0.5, 0.5]], "relaxed_in": "r²SCAN", "starting_structure": "a calculated one from the Alexandria database"}, "values": {"plasma_frequency_eV": 3.91, "rms_fermi_velocity_1e5_m_per_s": 3.26, "resistivity_times_mean_free_path_1e-16_ohm_m2": 11.5, "lowest_plasma_frequency_eV": 3.83, "highest_plasma_frequency_eV": 4.07, "resistivity_times_mean_free_path_along_best_axis_1e-16_ohm_m2": 11.0, "resistivity_times_mean_free_path_along_worst_axis_1e-16_ohm_m2": 11.7}, "ground_state": {"method": "r²SCAN", "program": "dft", "energy_above_hull_meV_per_atom": 56, "magnetic_order": "none"}, "notes_on_the_results": {"notes": ["The plasma frequency is 3.83 eV in the ab plane and 4.07 along c, with a root mean square of 3.91. On their own k-mesh, these sums have 0.95 states per eV and atom at the Fermi level.", "The resistivity times λ is 11.7 × 10⁻¹⁶ Ω m² in the ab plane and 11.0 along c, with a harmonic mean of 11.5."]}, "run_times": {"this_property": ["r²SCAN single point with band energies, 2 runs (8 atoms, 288 k-points): 13 s (bands at 60 k-points) and 17 s (bands at 144 k-points) on 4 vCPUs (AMD EPYC).", "r²SCAN single point with band energies, 6 runs (8 atoms, 288 k-points): from 9 s (bands at 452 k-points) to 15 s (bands at 320 k-points) on 16 vCPUs (AMD EPYC), summing to 67 s.", "BoltzTraP2, band interpolation and Boltzmann transport, 4 runs (8 atoms, 7 bands): from 4 s (60 irreducible k-points) to 11 s (904 irreducible k-points) on 4 vCPUs (AMD EPYC), summing to 24 s.", "Together these used 21 vCPU-minutes."]}}